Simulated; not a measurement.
{"formula": "CaB2O4", "space_group": "Pccn", "property": "phonon spectrum", "method": {"name": "harmonic phonons by finite displacements in r²SCAN", "program": "The DFT code for the forces and phonopy 4.13 for the interpolation, with our own scripts for the force constants and sums", "known_error": "In our tests of r²SCAN on insulators without moments, the highest optical frequency at Γ, without any longitudinal shift, was typically 1.3% from the measured one (91 crystals) and the entropy at 298 K 1.2% (62), with nine in ten within about 6 and 4%, but one soft polar mode was 30% too low."}, "notes": ["The force constants are from frozen waves at 8 distinct wavevectors, on a superlattice that is at least 10 Å across.", "The LO–TO splitting is from Born charges and ε∞ found by perturbation theory with r²SCAN.", "The sums over the modes are given whether or not the crystal survives to each temperature, and leave out anharmonicity and thermal expansion.", "An instability between the calculated wavevectors could be missed, as could a weak one to a uniform strain.", "The Debye temperature is that of a Debye spectrum with the same mean frequency, and can lie far from the usual one, which rests on the sound waves.", "The dispersion's lines are in the reciprocal axes of the conventional cell, and run from Γ up to the wave that doubles the primitive cell. A point with * is interpolated, which is least sure for the lowest branches, and can make a real mode imaginary. At ζ = 0 the longitudinal modes have their shift for that direction. Only the lowest and the highest modes are listed, and … stands for the rest.", "Wavevectors q are in the reciprocal axes of the conventional cell.", "The remaining notes are on the crystal's structure and ground state.", "The gap in r²SCAN is typically 20 to 30% too narrow, by our tests."], "structure": {"cell": {"a": 8.361, "b": 13.825, "c": 5.008}, "sites": [["Ca", "8e", 0.1159, 0.1435, 0.1219], ["B", "8e", 0.0363, 0.6374, 0.8739], ["B", "8e", 0.2456, 0.5501, 0.1281], ["O", "8e", 0.1006, 0.6093, 0.1126], ["O", "8e", 0.1054, 0.1861, 0.6297], ["O", "8e", 0.1109, 0.6133, 0.6403], ["O", "8e", 0.2416, 0.0091, 0.8779]], "relaxed_in": "r²SCAN", "starting_structure": "a measured one from the Crystallography Open Database"}, "values": {"has_imaginary_modes": false, "highest_frequency_cm-1": 1454, "optical_frequencies_at_gamma_cm-1": [74, 74, 80, 84, 92, 106, 114, 117, 125, 125, 128, 136, 140, 140, 143, 148, 153, 171, 178, 185, 194, 197, 200, 202, 211, 225, 225, 226, 230, 233, 236, 239, 239, 244, 258, 260, 261, 269, 270, 277, 279, 281, 281, 283, 284, 290, 293, 300, 301, 302, 305, 305, 311, 316, 317, 324, 327, 334, 335, 338, 347, 411, 414, 417, 418, 434, 434, 442, 451, 451, 452, 454, 455, 496, 499, 506, 508, 522, 524, 527, 530, 554, 554, 555, 556, 570, 570, 576, 581, 603, 605, 608, 609, 642, 644, 644, 646, 691, 693, 697, 698, 699, 713, 713, 721, 742, 742, 743, 745, 778, 778, 778, 778, 790, 790, 791, 791, 806, 806, 807, 808, 858, 863, 868, 868, 895, 897, 904, 904, 929, 931, 932, 932, 978, 979, 980, 1001, 1024, 1032, 1035, 1043, 1095, 1100, 1103, 1106, 1108, 1123, 1138, 1185, 1329, 1329, 1334, 1334, 1348, 1350, 1354, 1355, 1372, 1373, 1380, 1380, 1384, 1400, 1421, 1454], "frequencies_at_zone_boundary_cm-1": {"q = (0, 1/2, 0)": [43, 43, 45, 45, 80, 80, 91, 91, 101, 101, 117, 117, 126, 126, 132, 132, 144, 144, 148, 148, 178, 178, 197, 197, 201, 201, 217, 217, 226, 226, 226, 226, 237, 237, 239, 239, 251, 251, 257, 257, 272, 272, 279, 279, 281, 281, 286, 286, 292, 292, 299, 299, 305, 305, 309, 309, 314, 314, 333, 333, 335, 335, 354, 354, 414, 414, 418, 418, 434, 434, 451, 451, 452, 452, 457, 457, 498, 498, 507, 507, 523, 523, 529, 529, 554, 554, 556, 556, 570, 570, 578, 578, 604, 604, 609, 609, 643, 643, 645, 645, 692, 692, 699, 699, 713, 713, 721, 721, 742, 742, 744, 744, 778, 778, 778, 778, 790, 790, 791, 791, 806, 806, 808, 808, 860, 860, 868, 868, 896, 896, 904, 904, 929, 929, 934, 934, 978, 978, 1000, 1000, 1027, 1027, 1040, 1040, 1097, 1097, 1103, 1103, 1117, 1117, 1184, 1184, 1329, 1329, 1334, 1334, 1349, 1349, 1355, 1355, 1372, 1372, 1380, 1380, 1407, 1407, 1444, 1444], "q = (1/2, 1/2, 0)": [60, 60, 104, 104, 105, 105, 122, 122, 122, 122, 132, 132, 138, 138, 143, 143, 148, 148, 156, 156, 164, 164, 170, 170, 178, 178, 186, 186, 209, 209, 232, 232, 234, 234, 238, 238, 249, 249, 254, 254, 259, 259, 266, 266, 277, 277, 287, 287, 293, 293, 303, 303, 307, 307, 310, 310, 322, 322, 329, 329, 348, 348, 361, 361, 415, 415, 416, 416, 430, 430, 444, 444, 451, 451, 452, 452, 500, 500, 507, 507, 525, 525, 528, 528, 555, 555, 556, 556, 577, 577, 579, 579, 604, 604, 609, 609, 643, 643, 646, 646, 696, 696, 696, 696, 702, 702, 717, 717, 742, 742, 745, 745, 778, 778, 778, 778, 791, 791, 791, 791, 808, 808, 808, 808, 868, 868, 875, 875, 902, 902, 914, 914, 930, 930, 934, 934, 977, 977, 979, 979, 1035, 1035, 1044, 1044, 1100, 1100, 1102, 1102, 1138, 1138, 1168, 1168, 1330, 1330, 1335, 1335, 1344, 1344, 1372, 1372, 1379, 1379, 1393, 1393, 1407, 1407, 1447, 1447], "q = (1/2, 0, 0)": [77, 77, 103, 103, 108, 108, 115, 115, 125, 125, 125, 125, 133, 133, 147, 147, 149, 149, 150, 150, 164, 164, 170, 170, 178, 178, 186, 186, 212, 212, 226, 226, 238, 238, 244, 244, 247, 247, 258, 258, 260, 260, 261, 261, 276, 276, 287, 287, 292, 292, 302, 302, 308, 308, 310, 310, 322, 322, 342, 342, 348, 348, 350, 350, 415, 415, 415, 415, 430, 430, 444, 444, 451, 451, 452, 452, 498, 498, 508, 508, 525, 525, 528, 528, 555, 555, 556, 556, 576, 576, 579, 579, 604, 604, 609, 609, 643, 643, 645, 645, 694, 694, 698, 698, 701, 701, 717, 717, 742, 742, 745, 745, 778, 778, 778, 778, 791, 791, 791, 791, 808, 808, 809, 809, 867, 867, 876, 876, 901, 901, 917, 917, 932, 932, 932, 932, 978, 978, 978, 978, 1034, 1034, 1046, 1046, 1095, 1095, 1114, 1114, 1131, 1131, 1168, 1168, 1330, 1330, 1335, 1335, 1344, 1344, 1372, 1372, 1379, 1379, 1397, 1397, 1401, 1401, 1452, 1452], "q = (0, 0, 1/2)": [110, 110, 112, 112, 119, 119, 125, 125, 142, 142, 163, 163, 169, 169, 179, 179, 180, 180, 191, 191, 200, 200, 201, 201, 208, 208, 209, 209, 211, 211, 224, 224, 225, 225, 232, 232, 239, 239, 246, 246, 272, 272, 275, 275, 277, 277, 281, 281, 302, 302, 308, 308, 311, 311, 315, 315, 378, 378, 378, 378, 384, 384, 385, 385, 429, 429, 430, 430, 431, 431, 433, 433, 448, 448, 456, 456, 456, 456, 466, 466, 535, 535, 537, 537, 539, 539, 542, 542, 626, 626, 629, 629, 630, 630, 630, 630, 683, 683, 689, 689, 691, 691, 696, 696, 706, 706, 707, 707, 716, 716, 717, 717, 762, 762, 764, 764, 770, 770, 774, 774, 857, 857, 863, 863, 863, 863, 873, 873, 914, 914, 914, 914, 919, 919, 921, 921, 1011, 1011, 1013, 1013, 1024, 1024, 1026, 1026, 1068, 1068, 1069, 1069, 1074, 1074, 1077, 1077, 1336, 1336, 1341, 1341, 1364, 1364, 1372, 1372, 1402, 1402, 1404, 1404, 1422, 1422, 1431, 1431], "q = (0, 1/2, 1/2)": [112, 112, 112, 112, 122, 122, 122, 122, 149, 149, 149, 149, 179, 179, 179, 179, 187, 187, 187, 187, 196, 196, 196, 196, 208, 208, 208, 208, 221, 221, 221, 221, 228, 228, 228, 228, 242, 242, 242, 242, 273, 273, 273, 273, 280, 280, 280, 280, 304, 304, 304, 304, 314, 314, 314, 314, 378, 378, 378, 378, 385, 385, 385, 385, 429, 429, 429, 429, 432, 432, 432, 432, 450, 450, 450, 450, 463, 463, 463, 463, 536, 536, 536, 536, 540, 540, 540, 540, 627, 627, 627, 627, 630, 630, 630, 630, 685, 685, 685, 685, 694, 694, 694, 694, 706, 706, 706, 706, 717, 717, 717, 717, 763, 763, 763, 763, 772, 772, 772, 772, 858, 858, 858, 858, 870, 870, 870, 870, 914, 914, 914, 914, 920, 920, 920, 920, 1012, 1012, 1012, 1012, 1025, 1025, 1025, 1025, 1069, 1069, 1069, 1069, 1076, 1076, 1076, 1076, 1338, 1338, 1338, 1338, 1369, 1369, 1369, 1369, 1402, 1402, 1402, 1402, 1427, 1427, 1427, 1427], "q = (1/2, 1/2, 1/2)": [120, 120, 120, 120, 123, 123, 125, 125, 154, 154, 163, 163, 164, 164, 184, 184, 186, 186, 190, 190, 197, 197, 199, 199, 205, 205, 210, 210, 212, 212, 213, 213, 219, 219, 226, 226, 229, 229, 241, 241, 271, 271, 276, 276, 289, 289, 294, 294, 307, 307, 308, 308, 322, 322, 328, 328, 366, 366, 367, 367, 376, 376, 376, 376, 429, 429, 430, 430, 433, 433, 433, 433, 457, 457, 457, 457, 457, 457, 458, 458, 534, 534, 538, 538, 542, 542, 545, 545, 627, 627, 628, 628, 629, 629, 631, 631, 685, 685, 688, 688, 689, 689, 693, 693, 706, 706, 708, 708, 714, 714, 717, 717, 764, 764, 766, 766, 766, 766, 770, 770, 862, 862, 863, 863, 863, 863, 864, 864, 913, 913, 917, 917, 920, 920, 924, 924, 1004, 1004, 1006, 1006, 1032, 1032, 1040, 1040, 1067, 1067, 1070, 1070, 1077, 1077, 1078, 1078, 1341, 1341, 1342, 1342, 1349, 1349, 1350, 1350, 1409, 1409, 1413, 1413, 1425, 1425, 1435, 1435], "q = (1/2, 0, 1/2)": [120, 120, 120, 120, 124, 124, 124, 124, 157, 157, 157, 157, 173, 173, 173, 173, 190, 190, 190, 190, 198, 198, 198, 198, 206, 206, 206, 206, 213, 213, 213, 213, 223, 223, 223, 223, 236, 236, 236, 236, 273, 273, 273, 273, 292, 292, 292, 292, 307, 307, 307, 307, 325, 325, 325, 325, 366, 366, 366, 366, 376, 376, 376, 376, 429, 429, 429, 429, 433, 433, 433, 433, 457, 457, 457, 457, 458, 458, 458, 458, 536, 536, 536, 536, 544, 544, 544, 544, 627, 627, 627, 627, 630, 630, 630, 630, 686, 686, 686, 686, 692, 692, 692, 692, 707, 707, 707, 707, 716, 716, 716, 716, 765, 765, 765, 765, 768, 768, 768, 768, 862, 862, 862, 862, 864, 864, 864, 864, 914, 914, 914, 914, 923, 923, 923, 923, 1005, 1005, 1005, 1005, 1036, 1036, 1036, 1036, 1068, 1068, 1068, 1068, 1078, 1078, 1078, 1078, 1342, 1342, 1342, 1342, 1349, 1349, 1349, 1349, 1410, 1410, 1410, 1410, 1431, 1431, 1431, 1431]}, "dispersion_cm-1": {"(ζ, 0, 0)": {"ζ = 0": [0, 0, 0, 74, 74, 80, 84, 92, 106, 114, 117, 125, 125, 128, 136, 139, 140, 143, "…", 1384, 1400, 1421, 1449, 1454], "ζ = 1/4*": [38, 56, 87, 93, 94, 95, 98, 104, 115, 117, 119, 121, 122, 124, 139, "…", 1392, 1402, 1414, 1450, 1453], "ζ = 1/2": [77, 77, 103, 103, 108, 108, 115, 115, 125, 125, 125, 125, 133, 133, 147, 147, 149, 149, 150, 150, 164, 164, 170, 170, 178, 178, 186, 186, 212, 212, "…", 1372, 1372, 1379, 1379, 1397, 1397, 1401, 1401, 1452, 1452]}, "(0, ζ, 0)": {"ζ = 0": [0, 0, 0, 74, 74, 80, 84, 92, 106, 114, 117, 125, 125, 128, 136, 139, 140, 143, "…", 1380, 1400, 1421, 1427, 1454], "ζ = 1/4*": [22, 22, 41, 62, 64, 84, 92, 93, 105, 115, 115, 119, 125, 127, 127, "…", 1380, 1402, 1414, 1435, 1451], "ζ = 1/2": [43, 43, 45, 45, 80, 80, 91, 91, 101, 101, 117, 117, 126, 126, 132, 132, 144, 144, 148, 148, 178, 178, 197, 197, 201, 201, 217, 217, 226, 226, "…", 1355, 1355, 1373, 1373, 1380, 1380, 1407, 1407, 1444, 1444]}, "(0, 0, ζ)": {"ζ = 0": [0, 0, 0, 74, 74, 80, 84, 92, 106, 114, 125, 125, 127, 128, 136, 140, 140, 143, "…", 1384, 1400, 1421, 1431, 1454], "ζ = 1/4*": [66, 84, 89, 95, 106, 113, 116, 119, 126, 131, 134, 141, 145, 151, 164, "…", 1400, 1404, 1411, 1421, 1438], "ζ = 1/2": [110, 110, 112, 112, 119, 119, 125, 125, 142, 142, 163, 163, 169, 169, 179, 179, 180, 180, 191, 191, 200, 200, 201, 201, 208, 208, 209, 209, 211, 211, "…", 1373, 1373, 1402, 1402, 1404, 1404, 1422, 1422, 1431, 1431]}}, "density_of_states": {"bin_width_cm-1": 100, "percent_of_modes": [1, 13, 14, 9, 9, 7, 7, 10, 5, 7, 6, 2, 0, 6, 3]}, "mean_frequency_cm-1": 604, "mean_frequency_by_element_cm-1": {"Ca": 233, "B": 884, "O": 556}, "debye_temperature_of_the_mean_frequency_K": 1159, "widest_gap_cm-1": 144, "branch_groups": [{"branches": 64, "range_cm-1": [0, 390], "kinetic_energy_percent": {"O": 55, "Ca": 36}}, {"branches": 16, "range_cm-1": [400, 510], "kinetic_energy_percent": {"O": 85, "B": 11}}, {"branches": 56, "range_cm-1": [522, 958], "kinetic_energy_percent": {"O": 63, "B": 37}}, {"branches": 8, "range_cm-1": [974, 1047], "kinetic_energy_percent": {"B": 57, "O": 43}}, {"branches": 8, "range_cm-1": [1066, 1185], "kinetic_energy_percent": {"O": 55, "B": 44}}, {"branches": 16, "range_cm-1": [1329, 1454], "kinetic_energy_percent": {"B": 73, "O": 27}}], "zero_point_energy_meV_per_atom": 112.3, "vibrational_free_energy_meV_per_atom": {"50 K": 112, "100 K": 112, "200 K": 107, "298 K": 97, "600 K": 38, "1000 K": -87}, "vibrational_entropy_J_per_K_mol_atoms": {"50 K": 0.5, "100 K": 2.4, "200 K": 7.4, "298 K": 12.2, "600 K": 24.3, "1000 K": 35.5}, "isochoric_heat_capacity_J_per_K_mol_atoms": {"50 K": 1.3, "100 K": 4.6, "200 K": 10.1, "298 K": 14.0, "600 K": 20.3, "1000 K": 23.0}, "isochoric_specific_heat_at_298_K_J_per_g_K": 0.78, "mean_on_site_force_constant_N_per_m": {"Ca": 149, "B": 587, "O": 394}, "rms_displacement_along_one_axis_at_298_K_Å": {"Ca": 0.075, "B": 0.073, "O": 0.085}, "rms_displacement_along_one_axis_at_0_K_Å": {"Ca": 0.046, "B": 0.051, "O": 0.055}, "rms_displacement_by_axis_at_298_K_Å": {"Ca": {"a": 0.07, "b": 0.082, "c": 0.073}, "B": {"a": 0.072, "b": 0.082, "c": 0.063}, "O": {"a": 0.085, "b": 0.098, "c": 0.068}}}, "measured": ["Measured on Ca(BO2)2 (Pbcn): heat capacity 103.98 J/(mol K) (single crystal, 298 K).", "Measured on CaB2O4 (Pbcn): heat capacity 104.4 J/(mol K) (300 K).", "Measured on CaB2O4 (Pbcn): heat capacity 103.9 J/(mol K) (298 K).", "Measured on CaB2O4 (orthorhombic): standard entropy 105 J/(mol K) (298 K)."], "ground_state": {"method": "r²SCAN", "program": "dft", "energy_above_hull_meV_per_atom": 0, "magnetic_order": "none"}, "notes_on_the_results": {"notes": ["The optical frequencies at Γ are without the shift of the longitudinal modes, which takes none above the highest.", "The zone's boundary is listed only where a wave doubles the cell. The softest mode there has 50% of its kinetic energy on O, 33% on Ca and 17% on B, and moves the atoms mostly along c."]}, "run_times": {"this_property": ["r²SCAN single point, 192 runs: from 20 s (56 atoms, 32 k-points) to 80 s (112 atoms, 16 k-points) on 16 vCPUs, summing to 2.4 h.", "r²SCAN DFPT permittivity and Born charges with their ground state (56 atoms, 24 k-points, further k-points of its own for the field's response): 56 s on 16 vCPUs (AMD EPYC).", "phonopy, phonon spectrum and thermal properties from given force constants (56 atoms): 32 s on 4 vCPUs (Intel Xeon).", "phonopy, phonon density of states from given force constants (56 atoms): 4 s on 4 vCPUs (Intel Xeon).", "phonopy, phonon dispersion from given force constants (56 atoms): 3 s on 4 vCPUs (Intel Xeon).", "Together these used 39 vCPU-hours."]}}